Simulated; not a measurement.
{"formula": "SnGe3Te4", "space_group": "R3m", "property": "surface energy and work function", "of": {"face": "(1 1 -2 0)", "termination": "half a plane of Ge2Te2, with SnGeTe2 at 2.11 Å beneath it as cut"}, "method": {"name": "r²SCAN+rVV10 on a slab", "program": "dft", "known_error": "In our r²SCAN tests, work functions were 0.2 eV too low on average and up to 0.7 (37 faces of 16 crystals), and five elements' mean surface energies within 21% of measurement; compounds' are untested."}, "notes": ["The surface stress is rough: in our test on one face of a metal, it went from 0.8 to 1.9 N/m with the mesh and the thickness.", "The cut leaves half of one plane on each side, and a face that ends in a whole plane can have very different values.", "The slab is bare and stoichiometric. A learned potential (PET-OMat) chose its cut and starting positions, from which r²SCAN+rVV10 relaxed it, with its middle held. A reconstruction may have been missed, and no other thickness was tried.", "The values leave out spin–orbit coupling.", "The remaining notes are on the crystal's structure and ground state.", "The ground state's two gaps alone don't show whether spin–orbit coupling has inverted the bands."], "caution": "Some of these results are doubtful; see the notes after them.", "structure": {"cell": {"a": 8.494, "c": 11.069}, "sites": [["Sn", "3a", 0, 0, 0], ["Ge", "9b", 0.1666, 0.8334, 0.315], ["Te", "3a", 0, 0, 0.5189], ["Te", "9b", 0.1694, 0.8306, 0.8517]], "relaxed_in": "r²SCAN+rVV10", "starting_structure": "an ordered model of a disordered alloy, made by putting other elements into a structure from the Materials Project or the Crystallography Open Database and relaxing it with the learned potential PET-OMat", "slab": {"atoms": 24, "thickness_A": 12.7, "surface_cell": {"a": 6.14, "b": 8.86, "gamma": 86.6}}}, "values": {"surface_energy_J_per_m2": 0.42, "work_function_eV": null, "tensile_surface_stress_averaged_over_directions_N_per_m": 0.2, "outer_atoms_move_out_from_slab_middle_A": {"Te": 0.01, "Ge": -0.4}}, "ground_state": {"method": "r²SCAN+rVV10", "program": "dft", "energy_above_hull_meV_per_atom": 38, "magnetic_order": "none"}, "notes_on_the_results": {"notes": ["The crystal has next to no gap, but the slab has one of 0.82 eV, and its Fermi level is taken at the middle of that. So its levels are unreliable, and aren't given as values.", "The cut breaks 3.7 Ge–Te (2.84 Å) and 3.7 Sn–Te (2.98 Å) bonds per nm², besides 7.4 Ge–Te (3.34 Å) contacts, for the two new faces together.", "Another cut of this face gives 0.47 J/m².", "The remaining notes are on the crystal's structure and ground state.", "In r²SCAN+rVV10, a gap as narrow as this crystal's is often half the real one, or less."]}, "run_times": {"this_property": ["The learned potential PET-OMat, first guess at the structure, which DFT may not use (8 atoms): 8 s on 4 vCPUs (Intel Xeon).", "The learned potential PET-OMat, screening and relaxations of candidate slabs, 3 runs (at most 128 atoms): from 41 s (1 face) to 3.1 min (12 faces) on 16 vCPUs, summing to 4.6 min.", "r²SCAN+rVV10 relaxation in a fixed cell, 6 runs (cell with vacuum): from 53 s (24 atoms, 30 k-points, 5 steps) to 2.0 min (24 atoms, 30 k-points, 6 steps) on 16 vCPUs (AMD EPYC), summing to 8.4 min.", "r²SCAN+rVV10 single point, 10 runs: from 26 s (8 atoms, 891 k-points) to 1.7 min (48 atoms, 35 k-points, cell with vacuum) on 16 vCPUs (AMD EPYC), summing to 11 min.", "r²SCAN+rVV10 single point with band energies, 6 runs (cell with vacuum): from 63 s (24 atoms, 81 k-points, bands at 13 k-points) to 2.1 min (24 atoms, 63 k-points, bands at 20 k-points) on 16 vCPUs (AMD EPYC), summing to 9.5 min.", "Together these used 8.9 vCPU-hours.", "These runs were for 6 cuts of its faces together."]}}